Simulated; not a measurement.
{"series": "Br, at the dangling bond that H106 leaves in a stack of SiO₂ on Si(001) (model 3), and in stacks of the same bonding, by the channel's share of Ge", "what_changes": "the channel's share of Ge", "about": "These values are gathered from the members' own records, and the series may have further members that aren't given here. A pair of members is compared in the methods that have both. The methods disagree on it if two put it in opposite orders, each by more than any stated margin, and it's otherwise too close to tell if one is within that margin. Signs are counted likewise. A percentage is null where the mean size is within the margin. Agreement between methods doesn't show that they're right.", "quantities": [{"quantity": "the binding energy against the free atoms or radicals, in eV, with the Fermi level at mid-gap in the material that each member names", "methods_and_checks": [{"for": ["0%: a dangling bond on Si, backed by three Si (a centre of the Pb family), with Si"], "about": "Plane-wave PAW DFT, with waves that fade out about a cutoff of 510 eV and end at 561, the one k-point (¼, ¼, ¼) and 0.01 eV of Gaussian smearing. The meta-GGA r²SCAN and the screened hybrid HSE06 each relaxed all the atoms, at a fixed lattice. The learned potential PET-MAD proposed the forms. Each defect is in its lowest held charge, and a group such as OH is whole unless a note says otherwise. A layer's band edges are calculated apart, in the same functional on a k-mesh, and lined up by the potential at its inner atoms. They are the bulk material's, and lack a thin layer's confinement, though a monolayer's are those of the lone sheet. A crystal's have r²SCAN's shift from spin–orbit coupling, which nothing else has, and a glass's lie in the tails of its bands. Against 10 measured activation energies of H₂'s reaction with dangling bonds and of the H's loss, with zero-point terms, HSE06 was 0.35 eV off on average (16% of their size). That missed our marks, but beat predicting no change between like cases. The others' mean misses were: HISS 0.36 eV (17%), r²SCAN 0.39 eV (18%). At the Si and Ge of a channel, its barriers counted from H₂ in the gas were on average 0.33 eV too low (21%), and its energies to free an H atom 0.48 eV too high (18%). Some of the measured barriers count from H₂ dissolved in the oxide, which could move that first error by 0.1 eV (6%) either way. Those are all in Si, SiGe, SiC or SiO₂, and no other material's, passivant's or step's energy was checked. r²SCAN's anharmonic X–H stretches were on average 2.6% from 12 measured ones, some of them on free surfaces. That failed our check, as it did no better between like cases than predicting no change. Against 10 measured levels of dangling bonds at Si and SiC under SiO₂, HSE06 was 0.58 eV off on average (28% of the gap). That failed our check, as it did no better between like cases than predicting no change. On Si its +1/0 levels were on average 0.31 eV too low (28%), and its 0/−1 levels 0.13 eV too high (12%). On SiC those of a C adatom over a second-layer C, which may not be the measured centre, were 2.01 eV too high (62%). Against 46 measured levels of main-group defects in bulk crystals, placed in the middle of such stacks' channels, HSE06 gave a value for 43, and was 0.13 eV off on average (7% of the gap). That missed our marks, but beat predicting no change between like cases. Against 24 measured levels of transition metals placed likewise, HSE06 was 0.18 eV off on average (13% of the gap). That passed our check. Against 9 measured levels in insulators, which are less surely assigned, HSE06 gave a value for 7, and was 0.54 eV off on average (8% of the insulator's calculated gap), mostly too low. That missed our marks, but beat predicting no change between like cases. Against 36 measured valence offsets at insulators, HSE06 was 0.73 eV off on average (36% of their size), mostly too low. That missed our marks, but beat predicting no change between like cases. HSE06's isotropic hyperfine couplings were a median of 22% from 9 measured ones. That missed our marks, but beat predicting no change between like cases. For SiO₂ on Si(001) (model 3), the HSE06 barrier for holes from Si into amorphous SiO₂, as a mean over its interfaces, is 0.69 eV (15%) under the median of 4 laboratories' measurements. For SiO₂ on Si(001) (model 3), the HSE06 barrier for electrons from the valence edge of Si into amorphous SiO₂, as a mean over its interfaces, is 0.55 eV (13%) under the median of 2 laboratories' measurements. On SiO₂ on Si(001) (model 3): The disorder of so small a cell leaves a built-in field of about 0.5 V/nm in the film, in HSE06, which shifts its levels with depth."}, {"for": ["25%: a dangling bond on Si, backed by two Si and one Ge (a centre of the Pb family), with Si₀.₇₅Ge₀.₂₅"], "about": "Plane-wave PAW DFT, with waves that fade out about a cutoff of 510 eV and end at 561, the one k-point (¼, ¼, ¼) and 0.01 eV of Gaussian smearing. The meta-GGA r²SCAN and the screened hybrid HSE06 each relaxed all the atoms, at a fixed lattice. The learned potential PET-MAD proposed the forms. Each defect is in its lowest held charge, and a group such as OH is whole unless a note says otherwise. A layer's band edges are calculated apart, in the same functional on a k-mesh, and lined up by the potential at its inner atoms. They are the bulk material's, and lack a thin layer's confinement, though a monolayer's are those of the lone sheet. A crystal's have r²SCAN's shift from spin–orbit coupling, which nothing else has, and a glass's lie in the tails of its bands. Against 10 measured activation energies of H₂'s reaction with dangling bonds and of the H's loss, with zero-point terms, HSE06 was 0.35 eV off on average (16% of their size). That missed our marks, but beat predicting no change between like cases. The others' mean misses were: HISS 0.36 eV (17%), r²SCAN 0.39 eV (18%). At the Si and Ge of a channel, its barriers counted from H₂ in the gas were on average 0.33 eV too low (21%), and its energies to free an H atom 0.48 eV too high (18%). Some of the measured barriers count from H₂ dissolved in the oxide, which could move that first error by 0.1 eV (6%) either way. Those are all in Si, SiGe, SiC or SiO₂, and no other material's, passivant's or step's energy was checked. r²SCAN's anharmonic X–H stretches were on average 2.6% from 12 measured ones, some of them on free surfaces. That failed our check, as it did no better between like cases than predicting no change. Against 10 measured levels of dangling bonds at Si and SiC under SiO₂, HSE06 was 0.58 eV off on average (28% of the gap). That failed our check, as it did no better between like cases than predicting no change. On Si its +1/0 levels were on average 0.31 eV too low (28%), and its 0/−1 levels 0.13 eV too high (12%). On SiC those of a C adatom over a second-layer C, which may not be the measured centre, were 2.01 eV too high (62%). Against 46 measured levels of main-group defects in bulk crystals, placed in the middle of such stacks' channels, HSE06 gave a value for 43, and was 0.13 eV off on average (7% of the gap). That missed our marks, but beat predicting no change between like cases. Against 24 measured levels of transition metals placed likewise, HSE06 was 0.18 eV off on average (13% of the gap). That passed our check. Against 9 measured levels in insulators, which are less surely assigned, HSE06 gave a value for 7, and was 0.54 eV off on average (8% of the insulator's calculated gap), mostly too low. That missed our marks, but beat predicting no change between like cases. Against 36 measured valence offsets at insulators, HSE06 was 0.73 eV off on average (36% of their size), mostly too low. That missed our marks, but beat predicting no change between like cases. HSE06's isotropic hyperfine couplings were a median of 22% from 9 measured ones. That missed our marks, but beat predicting no change between like cases. On SiO₂ on strained Si₀.₇₅Ge₀.₂₅(001): The disorder of so small a cell leaves a built-in field of about 0.5 V/nm in the film, in HSE06, which shifts its levels with depth. The alloy's order has two planes of pure Si and two of half Ge in turn, which a trend with depth will follow. The three planes beside interface 2 have no Ge."}], "members": [{"member": "0%: a dangling bond on Si, backed by three Si (a centre of the Pb family), with Si", "note": "The stack was built round an H atom at this site, so a larger passivant may have less room than one that was there as the insulator grew.", "HSE06": 3.13, "HISS": 3.2, "r²SCAN": 3.32}, {"member": "25%: a dangling bond on Si, backed by two Si and one Ge (a centre of the Pb family), with Si₀.₇₅Ge₀.₂₅", "note": "The stack was built round an H atom at this site, so a larger passivant may have less room than one that was there as the insulator grew.", "HSE06": 3.12, "HISS": 3.2, "r²SCAN": 3.32}], "agreement": {"margin": 0.05, "all methods": {"on_each_member's_sign": {"agree": 2, "disagree": 0}, "on_each_pair's_order": {"agree": 0, "disagree": 0, "too_close_to_tell": 1}}, "HISS against HSE06": {"on_each_member's_sign": {"agree": 2, "disagree": 0}, "on_each_pair's_order": {"agree": 0, "disagree": 0, "too_close_to_tell": 1}, "mean_difference": 0.075, "mean_absolute_difference_as_percent_of_the_mean_size": 2.4, "mean_absolute_difference_in_changes_between_members_as_percent_of_their_mean_size": null}, "r²SCAN against HSE06": {"on_each_member's_sign": {"agree": 2, "disagree": 0}, "on_each_pair's_order": {"agree": 0, "disagree": 0, "too_close_to_tell": 1}, "mean_difference": 0.195, "mean_absolute_difference_as_percent_of_the_mean_size": 6.2, "mean_absolute_difference_in_changes_between_members_as_percent_of_their_mean_size": null}}}, {"quantity": "the energy that passivation takes up, in eV, with atoms exchanged with their elements and the Fermi level at mid-gap in the material that each member names", "methods_and_checks": [{"for": ["0%: a dangling bond on Si, backed by three Si (a centre of the Pb family), with Si"], "about": "Plane-wave PAW DFT, with waves that fade out about a cutoff of 510 eV and end at 561, the one k-point (¼, ¼, ¼) and 0.01 eV of Gaussian smearing. The meta-GGA r²SCAN and the screened hybrid HSE06 each relaxed all the atoms, at a fixed lattice. The learned potential PET-MAD proposed the forms. Each defect is in its lowest held charge, and a group such as OH is whole unless a note says otherwise. A layer's band edges are calculated apart, in the same functional on a k-mesh, and lined up by the potential at its inner atoms. They are the bulk material's, and lack a thin layer's confinement, though a monolayer's are those of the lone sheet. A crystal's have r²SCAN's shift from spin–orbit coupling, which nothing else has, and a glass's lie in the tails of its bands. Against 10 measured activation energies of H₂'s reaction with dangling bonds and of the H's loss, with zero-point terms, HSE06 was 0.35 eV off on average (16% of their size). That missed our marks, but beat predicting no change between like cases. The others' mean misses were: HISS 0.36 eV (17%), r²SCAN 0.39 eV (18%). At the Si and Ge of a channel, its barriers counted from H₂ in the gas were on average 0.33 eV too low (21%), and its energies to free an H atom 0.48 eV too high (18%). Some of the measured barriers count from H₂ dissolved in the oxide, which could move that first error by 0.1 eV (6%) either way. Those are all in Si, SiGe, SiC or SiO₂, and no other material's, passivant's or step's energy was checked. r²SCAN's anharmonic X–H stretches were on average 2.6% from 12 measured ones, some of them on free surfaces. That failed our check, as it did no better between like cases than predicting no change. Against 10 measured levels of dangling bonds at Si and SiC under SiO₂, HSE06 was 0.58 eV off on average (28% of the gap). That failed our check, as it did no better between like cases than predicting no change. On Si its +1/0 levels were on average 0.31 eV too low (28%), and its 0/−1 levels 0.13 eV too high (12%). On SiC those of a C adatom over a second-layer C, which may not be the measured centre, were 2.01 eV too high (62%). Against 46 measured levels of main-group defects in bulk crystals, placed in the middle of such stacks' channels, HSE06 gave a value for 43, and was 0.13 eV off on average (7% of the gap). That missed our marks, but beat predicting no change between like cases. Against 24 measured levels of transition metals placed likewise, HSE06 was 0.18 eV off on average (13% of the gap). That passed our check. Against 9 measured levels in insulators, which are less surely assigned, HSE06 gave a value for 7, and was 0.54 eV off on average (8% of the insulator's calculated gap), mostly too low. That missed our marks, but beat predicting no change between like cases. Against 36 measured valence offsets at insulators, HSE06 was 0.73 eV off on average (36% of their size), mostly too low. That missed our marks, but beat predicting no change between like cases. HSE06's isotropic hyperfine couplings were a median of 22% from 9 measured ones. That missed our marks, but beat predicting no change between like cases. For SiO₂ on Si(001) (model 3), the HSE06 barrier for holes from Si into amorphous SiO₂, as a mean over its interfaces, is 0.69 eV (15%) under the median of 4 laboratories' measurements. For SiO₂ on Si(001) (model 3), the HSE06 barrier for electrons from the valence edge of Si into amorphous SiO₂, as a mean over its interfaces, is 0.55 eV (13%) under the median of 2 laboratories' measurements. On SiO₂ on Si(001) (model 3): The disorder of so small a cell leaves a built-in field of about 0.5 V/nm in the film, in HSE06, which shifts its levels with depth."}, {"for": ["25%: a dangling bond on Si, backed by two Si and one Ge (a centre of the Pb family), with Si₀.₇₅Ge₀.₂₅"], "about": "Plane-wave PAW DFT, with waves that fade out about a cutoff of 510 eV and end at 561, the one k-point (¼, ¼, ¼) and 0.01 eV of Gaussian smearing. The meta-GGA r²SCAN and the screened hybrid HSE06 each relaxed all the atoms, at a fixed lattice. The learned potential PET-MAD proposed the forms. Each defect is in its lowest held charge, and a group such as OH is whole unless a note says otherwise. A layer's band edges are calculated apart, in the same functional on a k-mesh, and lined up by the potential at its inner atoms. They are the bulk material's, and lack a thin layer's confinement, though a monolayer's are those of the lone sheet. A crystal's have r²SCAN's shift from spin–orbit coupling, which nothing else has, and a glass's lie in the tails of its bands. Against 10 measured activation energies of H₂'s reaction with dangling bonds and of the H's loss, with zero-point terms, HSE06 was 0.35 eV off on average (16% of their size). That missed our marks, but beat predicting no change between like cases. The others' mean misses were: HISS 0.36 eV (17%), r²SCAN 0.39 eV (18%). At the Si and Ge of a channel, its barriers counted from H₂ in the gas were on average 0.33 eV too low (21%), and its energies to free an H atom 0.48 eV too high (18%). Some of the measured barriers count from H₂ dissolved in the oxide, which could move that first error by 0.1 eV (6%) either way. Those are all in Si, SiGe, SiC or SiO₂, and no other material's, passivant's or step's energy was checked. r²SCAN's anharmonic X–H stretches were on average 2.6% from 12 measured ones, some of them on free surfaces. That failed our check, as it did no better between like cases than predicting no change. Against 10 measured levels of dangling bonds at Si and SiC under SiO₂, HSE06 was 0.58 eV off on average (28% of the gap). That failed our check, as it did no better between like cases than predicting no change. On Si its +1/0 levels were on average 0.31 eV too low (28%), and its 0/−1 levels 0.13 eV too high (12%). On SiC those of a C adatom over a second-layer C, which may not be the measured centre, were 2.01 eV too high (62%). Against 46 measured levels of main-group defects in bulk crystals, placed in the middle of such stacks' channels, HSE06 gave a value for 43, and was 0.13 eV off on average (7% of the gap). That missed our marks, but beat predicting no change between like cases. Against 24 measured levels of transition metals placed likewise, HSE06 was 0.18 eV off on average (13% of the gap). That passed our check. Against 9 measured levels in insulators, which are less surely assigned, HSE06 gave a value for 7, and was 0.54 eV off on average (8% of the insulator's calculated gap), mostly too low. That missed our marks, but beat predicting no change between like cases. Against 36 measured valence offsets at insulators, HSE06 was 0.73 eV off on average (36% of their size), mostly too low. That missed our marks, but beat predicting no change between like cases. HSE06's isotropic hyperfine couplings were a median of 22% from 9 measured ones. That missed our marks, but beat predicting no change between like cases. On SiO₂ on strained Si₀.₇₅Ge₀.₂₅(001): The disorder of so small a cell leaves a built-in field of about 0.5 V/nm in the film, in HSE06, which shifts its levels with depth. The alloy's order has two planes of pure Si and two of half Ge in turn, which a trend with depth will follow. The three planes beside interface 2 have no Ge."}], "members": [{"member": "0%: a dangling bond on Si, backed by three Si (a centre of the Pb family), with Si", "note": "The stack was built round an H atom at this site, so a larger passivant may have less room than one that was there as the insulator grew.", "HSE06": -1.99, "HISS": -2.14, "r²SCAN": -2.17}, {"member": "25%: a dangling bond on Si, backed by two Si and one Ge (a centre of the Pb family), with Si₀.₇₅Ge₀.₂₅", "note": "The stack was built round an H atom at this site, so a larger passivant may have less room than one that was there as the insulator grew.", "HSE06": -1.99, "HISS": -2.14, "r²SCAN": -2.17}], "agreement": {"margin": 0.05, "all methods": {"on_each_member's_sign": {"agree": 2, "disagree": 0}, "on_each_pair's_order": {"agree": 0, "disagree": 0, "too_close_to_tell": 1}}, "HISS against HSE06": {"on_each_member's_sign": {"agree": 2, "disagree": 0}, "on_each_pair's_order": {"agree": 0, "disagree": 0, "too_close_to_tell": 1}, "mean_difference": -0.15, "mean_absolute_difference_as_percent_of_the_mean_size": 7.5, "mean_absolute_difference_in_changes_between_members_as_percent_of_their_mean_size": null}, "r²SCAN against HSE06": {"on_each_member's_sign": {"agree": 2, "disagree": 0}, "on_each_pair's_order": {"agree": 0, "disagree": 0, "too_close_to_tell": 1}, "mean_difference": -0.18, "mean_absolute_difference_as_percent_of_the_mean_size": 9.0, "mean_absolute_difference_in_changes_between_members_as_percent_of_their_mean_size": null}}}]}